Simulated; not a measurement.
{"formula": "MgB2S4", "space_group": "P2_1/c", "property": "spin–orbit splittings at the band edges", "method": {"name": "r²SCAN with spin–orbit coupling", "program": "dft", "known_error": "In our tests on 11 semiconductors with no atom heavier than tellurium, r²SCAN's split-off energies were typically 5% under the measured ones (in Carrier and Wei, arXiv:cond-mat/0403409), while its gaps are usually too narrow, and its spin splittings have had only one test against measurement (Sakano et al., arXiv:1205.3005)."}, "notes": ["The bands, and so the gap, were made self-consistent with spin–orbit coupling, with no atom moved.", "The crystal has an inversion, which with time reversal keeps every level twofold, so no band's spins are split.", "Coordinates of k are in the reciprocal axes of the conventional cell.", "The remaining notes are on the crystal's structure and ground state.", "The gap in r²SCAN is typically 20 to 30% too narrow, by our tests."], "caution": "The crystal's structure or ground state is in some doubt; see the notes after the results.", "structure": {"cell": {"a": 6.071, "b": 14.557, "c": 6.133, "beta": 112.87}, "sites": [["Mg", "4e", 0.051, 0.1564, 0.2606], ["B", "4e", 0.45, 0.7275, 0.8793], ["B", "4e", 0.423, 0.0782, 0.888], ["S", "4e", 0.2448, 0.7413, 0.054], ["S", "4e", 0.266, 0.5341, 0.4045], ["S", "4e", 0.2954, 0.1833, 0.9978], ["S", "4e", 0.5769, 0.6058, 0.9168]], "relaxed_in": "r²SCAN", "starting_structure": "a guess, made by putting other elements into another crystal's structure, and relaxing or resizing it with learned potentials"}, "values": {"r²SCAN_gap_without_the_coupling_eV": 3.37, "r²SCAN_gap_with_the_coupling_eV": 3.37, "valence_top_at": "near k = (0.33, 0, −0.31)", "conduction_bottom_at": "near k = (0.25, 0, −0.17)", "valence_spin_splitting_meV": 0, "valence_spin_splitting_coefficient_α_eV_Å": 0, "conduction_spin_splitting_meV": 0, "conduction_spin_splitting_coefficient_α_eV_Å": 0}, "ground_state": {"method": "r²SCAN", "program": "dft", "energy_above_hull_meV_per_atom": 61, "magnetic_order": "none"}, "notes_on_the_results": {"notes": ["Without the coupling, neither edge is a threefold level that lies clear of the other bands, so no split-off energy is given.", "The remaining notes are on the crystal's structure and ground state.", "The crystal's relaxation moved far from the starting structure."]}, "run_times": {"this_property": ["r²SCAN+SOC single point with band energies (28 atoms, 20 k-points, with a search for the band edges over many further k-points): 20 s on 16 vCPUs (AMD EPYC)."]}}